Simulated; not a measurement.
{"formula": "LiH2PO2", "space_group": "C2/m", "property": "Seebeck coefficient against doping and temperature", "of": {"carriers": "holes"}, "method": {"name": "Boltzmann equation at a constant relaxation time, on r²SCAN's bands with spin–orbit coupling and without rVV10", "program": "The DFT code and BoltzTraP2 26.3.1", "known_error": "In our only tests with gaps over 1 eV in r²SCAN, on three oxides and TiCoSb, whose gaps reach 2.2 eV, it fell short of all 14 measured coefficients, typically by a third."}, "notes": ["BoltzTraP2 interpolated the bands from 435 k-points that symmetry leaves distinct, and misses further points near the edges by about 1 meV.", "Each mass is that of one parabolic band with as many holes and the same conductivity or Seebeck coefficient.", "The values without an axis are for grains of all orientations side by side. In so low a symmetry the axes are the conductivity's principal ones, which are found anew at each doping and temperature.", "While one sign of carrier conducts, the coefficient depends on how the relaxation time changes with energy, and not on its length. The second set of values has scattering in proportion to the density of states, which in doped crystals missed measurements by more, nearly always falling short, and sometimes had the wrong sign.", "Doping only moves the Fermi level in the static crystal's bands, which is crude at 10²¹ per cm³. Phonon drag and polarons are left out, and whether the crystal can be so doped or so heated isn't calculated.", "The remaining notes are on the crystal's structure and ground state.", "The gap in r²SCAN+rVV10 is typically 20 to 30% too narrow, by our tests."], "caution": "Some of these results are doubtful; see the notes after them.", "values": {"net_doping_per_cm3": [1e+18, 1e+19, 1e+20, 1e+21], "seebeck_coefficient_microvolt_per_K": {"300 K": [723, 525, 328, 147], "600 K": [797, 598, 400, 204], "900 K": [830, 631, 433, 235]}, "seebeck_coefficient_with_scattering_by_density_of_states_microvolt_per_K": {"300 K": [656, 458, 263, 93], "600 K": [754, 556, 359, 170], "900 K": [806, 608, 410, 217]}, "seebeck_coefficient_by_axis_microvolt_per_K": {"best conducting": {"300 K": [721, 523, 326, 142], "600 K": [785, 587, 389, 221], "900 K": [842, 644, 446, 247]}, "second": {"300 K": [731, 533, 337, 160], "600 K": [813, 614, 416, 191], "900 K": [818, 619, 421, 222]}, "third": {"300 K": [715, 517, 321, 139], "600 K": [790, 592, 394, 199], "900 K": [827, 629, 430, 233]}}, "conductivity_over_relaxation_time_1e18_per_ohm_m_s": {"300 K": [0.0056, 0.056, 0.55, 4.7], "600 K": [0.0038, 0.038, 0.38, 3.4], "900 K": [0.0029, 0.029, 0.29, 2.7]}, "conductivity_over_relaxation_time_by_axis_1e18_per_ohm_m_s": {"best conducting": {"300 K": [0.0067, 0.067, 0.66, 5.7], "600 K": [0.0043, 0.043, 0.42, 4.0], "900 K": [0.0034, 0.034, 0.34, 3.3]}, "second": {"300 K": [0.0056, 0.056, 0.55, 4.9], "600 K": [0.0042, 0.042, 0.42, 3.8], "900 K": [0.0031, 0.031, 0.3, 2.8]}, "third": {"300 K": [0.0044, 0.044, 0.43, 3.6], "600 K": [0.0028, 0.028, 0.28, 2.5], "900 K": [0.0021, 0.021, 0.21, 1.9]}}, "fermi_level_below_the_valence_band_top_eV": {"300 K": [-0.16, -0.1, -0.04, 0.04], "600 K": [-0.38, -0.26, -0.14, -0.01], "900 K": [-0.61, -0.43, -0.25, -0.07]}, "conductivity_mass_in_electron_masses": {"300 K": [5.1, 5.1, 5.1, 5.9], "600 K": [7.4, 7.4, 7.5, 8.2], "900 K": [9.8, 9.8, 9.9, 11]}, "seebeck_mass_in_electron_masses": {"300 K": [5.9, 5.9, 5.9, 5.9], "600 K": [5.2, 5.2, 5.2, 5.0], "900 K": [4.5, 4.5, 4.5, 4.3]}, "highest_power_factor_over_relaxation_time_1e10_W_per_m_K2_s": {"300 K": 10, "600 K": 14, "900 K": 15}, "doping_at_that_power_factor_per_cm3": {"300 K": 8e+20, "600 K": 1e+21, "900 K": 1e+21}, "seebeck_coefficient_at_that_power_factor_microvolt_per_K": {"300 K": 164, "600 K": 204, "900 K": 235}, "gap_of_these_bands_eV": 5.74}, "structure": {"cell": {"a": 9.424, "b": 5.246, "c": 6.294, "beta": 110.16}, "sites": [["Li", "4g", 0, 0.2502, 0], ["H", "8j", 0.1462, 0.2115, 0.5696], ["P", "4i", 0.1872, 0, 0.7172], ["O", "4i", 0.0892, 0, 0.8628], ["O", "4i", 0.3567, 0, 0.8311]], "relaxed_in": "r²SCAN+rVV10", "starting_structure": "a measured one from the Crystallography Open Database"}, "ground_state": {"method": "r²SCAN+rVV10", "program": "dft", "energy_above_hull_meV_per_atom": 55, "magnetic_order": "none"}, "notes_on_the_results": {"notes": ["The holes are so heavy that they may hop rather than move in bands, which the calculation assumes.", "The bands have a gap of 5.74 eV, against a gap of 5.74 eV without spin–orbit coupling. Without spin–orbit coupling the ground state has a narrower gap, of 5.63 eV, but these bands' own was kept.", "Within 0.3 eV of their top, the valence bands have maxima at a point near k = (0.33, 0, 0.18) (2 valleys) and at a point near k = (0.01, 0.39, 0) (2 valleys, 0.26 eV lower). Here k is in the reciprocal axes of the conventional cell. Valleys with a barrier of under 15 meV between them count as one.", "The highest power factor is sought among the dopings of 10¹⁷ to 10²¹ per cm³ that give the coefficient the carriers' own sign, and leave the Fermi level within 0.5 eV of the gap. At 600 and 900 K it is still rising at one of those limits.", "The remaining notes are on the crystal's structure and ground state.", "Its volume ends 5% smaller than in the measured structure from which it began. The calculation leaves out thermal and zero-point expansion."]}, "run_times": {"this_property": ["r²SCAN single point, 2 runs (12 atoms): 6 s (72 k-points) and 10 s (280 k-points) on 4 vCPUs (AMD EPYC).", "r²SCAN single point with band energies (12 atoms, 72 k-points, bands at 115 k-points): 8 s on 16 vCPUs (AMD EPYC).", "r²SCAN single point with band energies, 3 runs (12 atoms, 72 k-points): from 6 s (bands at 22 k-points) to 7 s (bands at 23 k-points) on 4 vCPUs (AMD EPYC), summing to 19 s.", "r²SCAN+SOC single point with band energies, 3 runs (12 atoms, 72 k-points): from 8 s (bands at 80 k-points) to 42 s (bands at 243 k-points) on 16 vCPUs (AMD EPYC), summing to 65 s.", "BoltzTraP2, band interpolation and Boltzmann transport (12 atoms, 9 bands, 435 irreducible k-points): 8 s on 4 vCPUs (Intel Xeon).", "BoltzTraP2, band interpolation and search for valleys (12 atoms, 9 bands, 435 irreducible k-points): 4 s on 4 vCPUs (Intel Xeon).", "Together these used 23 vCPU-minutes."]}}